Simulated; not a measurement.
{"film": "amorphous In–Ga–Zn oxide (In:Ga:Zn = 3:2:1)", "defect": "an oxygen vacancy", "method": "Plane-wave PAW DFT in VASP 6.6.1, with the potentials In_d, Ga_d_GW, Zn, O and H, at 450 eV, in a periodic amorphous cell of about 72 metal atoms, made self-consistent at the one k-point (¼, ¼, ¼). Each run begins with a rough one in PBEsol, which in a charged cell gives a BRMIX warning, as it starts from neutral atoms. Every run is a single point at a structure that r²SCAN relaxed in our DFT code, in a cell that a learned potential had quenched. A defect's structure is a minimum from a search about one site. It needn't be the lowest there, nor its charge the stable one. The cell has one defect for about 100 O, and a uniform background cancels any charge. Its O are matched to the perfect film's by the least movement, which also names any vacant site, and a distance from the defect is from the nearest of that site and its H. The O K edge is the absorption of X-rays by one O's 1s electron, in the dipole approximation, as the mean of three polarisations. The cell is made self-consistent, without spin, with a whole 1s electron or half of one taken from that O and from the cell, in the meta-GGA r²SCAN or LAK. With that density held, the empty levels are found at four special k-points. A line's energy is its level, plus the cost in total energy of the whole hole in the same functional, plus one constant for each method, which puts crystalline ZnO's highest peak at 537.6 eV, the median of seven published spectra, which span 1.1 eV. Lines are Gaussians, 1 eV wide at half height, and there are no vibrations or excitations of a second electron. Everything is for 528 to 548 eV. The edge is where the cross-section first reaches 0.25 Mb, the mean energy is weighted by it, and a peak is a maximum that stands out by 3% of the highest. An initial-state shift is the depth of r²SCAN's 1s level with no hole, less the mean in the perfect cell. For that, the levels of the half of the atoms that lie furthest from the defect are aligned with the perfect cell's. The O is the hydroxyl's, or at a vacancy the one within 4 Å whose level the vacancy changes most, up or down. It's compared with the O at the same site of the perfect film. A film's spectrum would be the mean over all its O. In, Ga and Zn count as bonded to O within 2.65, 2.35 and 2.5 Å, and to H within 2.45, 2.2 and 2.25, and H to O within 1.3.", "film's_making": "The film is modelled by 8 cubic, periodic and stoichiometric cells of 174 atoms, with no surface and no hydrogen of their own. A learned potential cooled each from a melt, at 10 K/ps from 1,900 to 700 K, at no pressure. r²SCAN relaxed the cells to zero pressure, though a cube keeps a shear stress of about 1 GPa, and aged them: it put a vacancy (neutral, and +2) or a proton at each O, or a hydride beside each metal atom, relaxed, undid that and relaxed again, and kept any form that was over 0.04 eV lower with no O–O or metal–metal bond. A wider search can still find lower ones. A sputtered or ALD film isn't made so, and its structure may differ.", "known_errors": "At three sites in r²SCAN with a whole hole, a 3×3×3 mesh in place of the four k-points changed the cross-section by 1% on average, and moved the edge and peaks by at most 0.1 eV, though a faint peak can come or go. No larger cell was tried, and no second code has repeated a spectrum.", "lab_check": "Six measured peaks of crystalline β-Ga₂O₃, In₂O₃ and Mg(OH)₂ were compared with our nearest ones. On the scale that we had fixed beforehand, from the highest peaks of ZnO and MgO, r²SCAN's with a whole hole were 1.0 eV off on average, or 30% of the peaks' spacing, which misses our bar of 15%. That matched different peaks of MgO, so after seeing the spectra we set the scale here on ZnO alone. On it the miss is 0.5 eV (15%) with a whole hole in either functional, which is no fresh test. Half a hole does as well on the oxides, but gives no separate first peak in the hydroxide. The heights weren't checked, and we found no measured spectrum of a film like these or of a defect.", "series": "O K edges: oxygen vacancies in amorphous In–Ga–Zn oxide (In:Ga:Zn = 3:2:1)", "cell": {"name": "cell 3, site 129", "atoms_with_no_defect": "In36 Ga24 Zn12 O102", "side_Å": 12.99, "film's_density_g/cm³": 6.15}, "charge": "0", "metals_about_the_vacant_site_in_the_perfect_film": "InGaZn2", "atoms_within_4_Å_of_the_defect_or_described_below,_by_their_numbers_in_this_cell,_xyz_in_Å": "the vacant site: 0.00 0.00 0.00; Ga 56: 0.72 -1.36 -0.81; Zn 68: 1.23 0.85 -1.38; O 90: -0.35 -1.98 0.66; In 12: 1.10 1.17 1.81; Zn 60: -2.43 0.00 -0.63; O 128: 1.20 2.29 0.00; O 152: -1.48 -0.01 -2.26; O 91: -2.26 1.77 0.11; O 101: 0.44 -0.53 2.81; O 166: 2.80 -0.17 1.36; Ga 47: -1.15 -1.50 2.53; O 117: -0.66 2.36 2.29; O 165: 2.36 -2.25 -1.18; In 20: -0.64 3.41 0.41; O 130: 0.17 -2.36 -2.60; O 98: 0.96 1.63 -3.16; O 110: -2.52 -0.27 2.73; Zn 70: -2.65 1.60 2.11; O 106: 3.42 1.18 -1.28; In 22: -1.53 1.90 -3.05", "about_this_form": ["In r²SCAN this form's highest filled level lies 0.3 to 0.7 eV under the conduction edge. "], "O": "atom 166", "is": "the most changed O within 4 Å", "neighbours_(and_how_many_O_each_metal_has)": "Ga at 1.81 Å (4 O), In at 2.14 Å (6 O), In at 2.21 Å (5 O)", "from_the_defect_Å": 3.12, "in_the_perfect_film": "Ga at 1.90 Å (4 O), Ga at 1.99 Å (4 O), In at 2.26 Å (6 O), In at 2.41 Å (6 O)", "moved_from_there_Å": 0.41, "initial-state_shift_in_r²SCAN_eV": -0.15, "of_which_the_change_from_the_perfect_film_eV": -0.89, "absorption_in_the_perfect_film": {"cross-section_in_Mb_at_every_0.5_eV_from_528_eV": {"r²SCAN, whole hole": "0.00 0.00 0.00 0.00 0.00 0.00 0.00 0.03 0.10 0.27 0.59 0.95 1.19 1.23 1.05 0.95 0.92 1.01 1.02 0.87 0.76 0.73 0.70 0.58 0.48 0.41 0.36 0.34 0.32 0.30 0.29 0.29 0.28 0.27 0.26 0.26 0.26 0.27 0.28 0.26 0.24", "r²SCAN, half a hole": "0.00 0.00 0.00 0.00 0.00 0.00 0.02 0.06 0.14 0.29 0.49 0.73 1.03 1.15 1.10 1.02 0.99 1.18 1.31 1.21 1.12 1.09 0.95 0.78 0.67 0.57 0.51 0.46 0.42 0.40 0.39 0.36 0.33 0.32 0.31 0.29 0.31 0.32 0.30 0.27 0.25", "LAK, whole hole": "0.00 0.00 0.00 0.00 0.00 0.00 0.01 0.04 0.12 0.29 0.61 0.95 1.17 1.17 0.99 0.94 0.95 1.04 0.99 0.81 0.70 0.67 0.64 0.55 0.46 0.40 0.36 0.33 0.32 0.31 0.30 0.30 0.29 0.28 0.27 0.25 0.25 0.26 0.27 0.25 0.24"}, "peaks_in_eV_(and_Mb)": {"r²SCAN, whole hole": "534.3 (1.25), 536.8 (1.05)", "r²SCAN, half a hole": "534.4 (1.15), 537.0 (1.31)", "LAK, whole hole": "534.2 (1.21), 536.6 (1.05)"}, "edge_eV": {"r²SCAN, whole hole": 532.45, "r²SCAN, half a hole": 532.4, "LAK, whole hole": 532.4}, "mean_energy_eV": {"r²SCAN, whole hole": 538.05, "r²SCAN, half a hole": 538.37, "LAK, whole hole": 538.02}}, "absorption_with_the_defect": {"cross-section_in_Mb_at_every_0.5_eV_from_528_eV": {"r²SCAN, whole hole": "0.00 0.00 0.00 0.00 0.00 0.01 0.05 0.15 0.33 0.62 0.83 0.91 0.95 0.92 0.86 0.82 0.86 0.80 0.71 0.68 0.68 0.65 0.61 0.54 0.45 0.36 0.33 0.34 0.36 0.38 0.41 0.44 0.40 0.38 0.36 0.33 0.31 0.28 0.29 0.29 0.27", "r²SCAN, half a hole": "0.00 0.00 0.00 0.00 0.01 0.04 0.10 0.18 0.34 0.51 0.63 0.77 0.97 1.08 0.99 0.97 0.98 0.90 0.88 0.91 0.89 0.86 0.83 0.74 0.58 0.46 0.43 0.44 0.45 0.49 0.53 0.50 0.47 0.43 0.40 0.38 0.34 0.33 0.32 0.30 0.30", "LAK, whole hole": "0.00 0.00 0.00 0.00 0.00 0.02 0.06 0.16 0.34 0.63 0.83 0.91 0.93 0.89 0.84 0.83 0.88 0.80 0.66 0.62 0.62 0.61 0.58 0.52 0.43 0.35 0.32 0.33 0.36 0.37 0.41 0.44 0.41 0.38 0.36 0.32 0.30 0.28 0.28 0.28 0.27"}, "peaks_in_eV_(and_Mb)": {"r²SCAN, whole hole": "533.9 (0.95), 536.0 (0.86), 543.4 (0.44)", "r²SCAN, half a hole": "534.5 (1.08), 537.6 (0.91), 543.0 (0.53)", "LAK, whole hole": "533.8 (0.94), 536.0 (0.88), 543.5 (0.44)"}, "edge_eV": {"r²SCAN, whole hole": 531.82, "r²SCAN, half a hole": 531.76, "LAK, whole hole": 531.78}, "mean_energy_eV": {"r²SCAN, whole hole": 538.23, "r²SCAN, half a hole": 538.47, "LAK, whole hole": 538.2}}, "change_from_the_perfect_film_eV": {"edge": {"r²SCAN, whole hole": -0.63, "r²SCAN, half a hole": -0.64, "LAK, whole hole": -0.62}, "mean energy": {"r²SCAN, whole hole": 0.18, "r²SCAN, half a hole": 0.1, "LAK, whole hole": 0.18}}, "run_times": ["r²SCAN ground state, with core levels and field gradients, in VASP, 2 runs (173 to 174 atoms): 499 to 928 s each on 16 vCPUs (AMD EPYC, Intel Xeon).", "r²SCAN single point with a core hole, and its absorption at that density, in VASP, 2 runs (173 to 174 atoms): 2,190 to 2,280 s each on 16 vCPUs (AMD EPYC).", "r²SCAN single point with half a core hole, and its absorption at that density, in VASP, 2 runs (173 to 174 atoms): 2,127 to 2,268 s each on 16 vCPUs (AMD EPYC, Intel Xeon).", "LAK single point with a core hole, and its absorption at that density, in VASP, 2 runs (173 to 174 atoms): 2,499 to 2,791 s each on 16 vCPUs (AMD EPYC).", "LAK ground state, with core levels and field gradients, in VASP, 2 runs (173 to 174 atoms): 927 to 984 s each on 16 vCPUs (AMD EPYC)."]}